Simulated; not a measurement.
{"formula": "Ca2ZnSi2O7", "space_group": "P-42_1m", "property": "relaxed structure and ground state", "method": {"name": "PBEsol", "program": "dft", "in_general": "The crystal is relaxed with density functional theory in a plane-wave PAW code, using PBEsol, a GGA functional, with spin. DFT starts from a learned potential's guess (PET-MAD or PET-OMat) where that lies near the starting structure, and from the starting structure too where the guess goes far. A few collinear magnetic orders are tried wherever a moment survives, and the relaxation keeps the starting symmetry unless such an order lowers it. All this is at 0 K, for perfectly ordered crystals, without zero-point energy, spin–orbit coupling, a Hubbard U or long-range dispersion forces."}, "structure": {"cell": {"a": 7.796, "c": 4.982}, "sites": [["Ca", "4e", 0.168, 0.668, 0.4963], ["Zn", "2a", 0, 0, 0], ["Si", "4e", 0.3585, 0.8585, 0.0653], ["O", "2c", 0, 0.5, 0.8139], ["O", "4e", 0.3584, 0.8584, 0.7432], ["O", "8f", 0.083, 0.1839, 0.7774]], "relaxed_in": "PBEsol", "starting_structure": "a measured one from the Crystallography Open Database", "before_relaxation": {"space_group": "P-42_1m", "cell": {"a": 7.828, "c": 5.014}, "sites": [["Ca", "4e", 0.1678, 0.6678, 0.4939], ["Zn", "2a", 0, 0, 0], ["Si", "4e", 0.3607, 0.8607, 0.0606], ["O", "2c", 0, 0.5, 0.8229], ["O", "4e", 0.36, 0.86, 0.7449], ["O", "8f", 0.0818, 0.1885, 0.7847]]}}, "values": {"volume_Å3_per_atom": 12.61, "density_g_per_cm3": 3.44, "formation_energy_eV_per_atom": -2.812, "band_gap_eV": 4.07, "least_direct_gap_eV": 4.3, "magnetic_order": "none"}, "measured": ["Measured at an unlisted temperature: a = 7.828 Å and c = 5.014 Å (Louisnathan, Zeitschrift für Kristallographie 130, 427, 1969; COD 9008187). The relaxed volume is 1.4% smaller. In the measured cell, the relaxed fractional coordinates put every atom within 0.06 Å of its measured place."], "notes_on_the_results": {"notes": ["Relaxed Ca₂ZnSi₂O₇: space group P-42_1m, 24 atoms in the primitive cell, 12.61 Å³ per atom, 3.44 g/cm³", "Neighbours: Ca has 8 O at 2.38 to 2.70 Å. Zn has 4 O at 1.92 Å [ZnO₄ tetrahedron]. Si has 4 O (1 at 1.60, 2 at 1.64 and 1 at 1.67 Å) [SiO₄ tetrahedron, angles 101 to 119°]. O1 has 2 Si at 1.67 Å (138° apart) and 2 Ca at 2.44 Å. O2 has 1 Si at 1.60 Å and 3 Ca (1 at 2.43 and 2 at 2.70 Å). O3 has 1 Si at 1.64 Å, 1 Zn at 1.92 Å (Si–O–Zn 116°) and 2 Ca at 2.38 and 2.67 Å. The shortest Ca–Si distance is 3.00 Å, Zn–Si 3.02 Å, Si–Si 3.12 Å, Ca–Ca 3.70 Å and Ca–Zn 3.81 Å.", "Formation energy: −2.812 eV per atom, from fcc Ca (space group Fm-3m), hcp Zn (space group P6_3/mmc), Si (space group Fd-3m) and O₂ molecules.", "Magnetism: no moments survive from a start with parallel spins.", "Band gap (PBEsol): 4.07 eV, indirect, from Z to Γ. The least direct gap is 4.30 eV, at Γ."]}, "run_times": {"this_calculation": ["The learned potential PET-MAD, first guess at the structure, which DFT may not use (24 atoms): 10 s on 4 vCPUs (Intel Xeon).", "PBEsol single point, 2 runs (24 atoms): 25 s (45 k-points, spin-polarised) and 26 s (128 k-points) on 4 vCPUs (Intel Xeon).", "PBEsol relaxation (24 atoms, 45 k-points, 5 steps): 23 s on 4 vCPUs (Intel Xeon).", "PBEsol single point with band energies, 3 runs (24 atoms, 45 k-points): from 17 s (bands at 7 k-points) to 36 s (bands at 43 k-points) on 4 vCPUs (Intel Xeon), summing to 73 s.", "Together these used 10 vCPU-minutes."]}}